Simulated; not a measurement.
{"film": "amorphous In–Ga–Zn oxide (In:Ga:Zn = 3:1:2)", "defect": "one H in an oxygen vacancy", "method": "Plane-wave PAW DFT in VASP 6.6.1, with the potentials In_d, Ga_d_GW, Zn, O and H, at 450 eV, in a periodic amorphous cell of about 72 metal atoms, made self-consistent at the one k-point (¼, ¼, ¼). Each run begins with a rough one in PBEsol, which in a charged cell gives a BRMIX warning, as it starts from neutral atoms. Every run is a single point at a structure that r²SCAN relaxed in our DFT code, in a cell that a learned potential had quenched. A defect's structure is a minimum from a search about one site. It needn't be the lowest there, nor its charge the stable one. The cell has one defect for about 100 O, and a uniform background cancels any charge. Its O are matched to the perfect film's by the least movement, which also names any vacant site, and a distance from the defect is from the nearest of that site and its H. r²SCAN and LAK are meta-GGAs, and HSE06 is a screened hybrid. A shift is a core electron's binding energy, as XPS sees it, less its element's mean in the perfect cell. An initial-state shift has no hole, and is that of the depth of r²SCAN's 1s level, for the metals too. A shift with the hole comes from the cost in total energy of taking an electron from one atom's O 1s, In 3d, Ga 2p or Zn 2p shell and out of the cell, while the valence electrons relax, without spin, and the atoms and the other core electrons are held. That cost less the 1s level's depth is set against its mean over eight O, or two atoms of that metal, drawn at random from the perfect cell, and the difference is added to the initial-state shift. A defect's cell is aligned with the perfect one on the levels of the half of the atoms that lie furthest from the defect. The atoms described are any hydroxyl's O, the nearest metal to any H on metal and, where electrons are trapped, the nearby metal or pair of metals whose spheres gain most s electrons in r²SCAN. Beside an H, those must also match the metals that hold the electrons in our DFT code. If that leaves no O or no metal, the most changed one is added, which is that within 4 Å whose 1s level the defect moves most, up or down. In, Ga and Zn count as bonded to O within 2.65, 2.35 and 2.5 Å, and to H within 2.45, 2.2 and 2.25, and H to O within 1.3.", "film's_making": "The film is modelled by 7 cubic, periodic and stoichiometric cells of 168 atoms, with no surface and no hydrogen of their own. A learned potential cooled each from a melt, at 10 K/ps from 1,900 to 700 K, at no pressure. 1 more of this film's cells was dropped for beginning to crystallise. r²SCAN relaxed the cells to zero pressure, though a cube keeps a shear stress of about 1 GPa, and aged them: it put a vacancy (neutral, and +2) or a proton at each O, or a hydride beside each metal atom, relaxed, undid that and relaxed again, and kept any form that was over 0.04 eV lower with no O–O or metal–metal bond. A wider search can still find lower ones. A sputtered or ALD film isn't made so, and its structure may differ.", "known_errors": "An initial-state shift can have the wrong sign beside a defect: in our first 450 or so defects, r²SCAN's hole added 0.4 to 1.0 eV at a hydroxyl, and took 0.3 to 1.0 eV from a metal with trapped electrons, 0.2 ± 0.1 from a hydride's metal and 0.1 ± 0.2 from an O beside a vacancy. Beside a charged defect that was alone, with no free carriers, the shifts would be roughly 0.2 eV higher for each positive charge and lower for each negative one, which can be 100% of them, and that isn't added. The few drawn atoms leave the zero of the shifts with a hole unsure by about 0.04 eV, or 8% of a shift of 0.5 eV. In five defects' cells, a cutoff of 600 eV or four k-points moved r²SCAN's shifts by at most 0.01 eV, or 2% of their mean size. Between gases, such shifts were within about 5% of those of PySCF with all electrons, though each metal had only two or three gases. No larger cell was tried, and no second code has repeated a film.", "lab_check": "Against hydroxyls' measured O 1s shifts in eight crystalline hydroxides and oxyhydroxides, r²SCAN's were 14% (0.16 eV) off on average, mostly too small, which passes our bar of 25%. LAK's and HSE06's were 12% off. In amorphous InGaZnO₄, ZnGa₂O₄ and ZnAl₂O₄, seven separations of O 1s from a metal's line, less the same in that metal's own oxide, were 92% (0.23 eV) off in r²SCAN, which misses that bar, though the sources themselves scatter by 0.1 to 0.3 eV. The shifts of metal–metal bonds in GaSe and InSe had the right sign and were 33% too small, but are too few for a test. No shift at a vacancy or a hydride was checked.", "series": "XPS shifts: single H atoms in oxygen vacancies in amorphous In–Ga–Zn oxide (In:Ga:Zn = 3:1:2)", "cell": {"name": "cell 4, site 73, from a later search", "atoms_with_no_defect": "In36 Ga12 Zn24 O96", "side_Å": 12.93, "film's_density_g/cm³": 6.19}, "charge": "−1", "hydrogen_is": "H on metal", "metals_about_the_vacant_site_in_the_perfect_film": "In2GaZn", "atoms_within_4_Å_of_the_defect_or_described_below,_by_their_numbers_in_this_cell,_xyz_in_Å": "the vacant site: -0.10 1.98 2.03; H 167: 0.00 0.00 0.00; In 24: 1.36 1.86 1.96; Zn 67: -0.66 0.50 -1.43; Zn 49: -1.10 0.11 1.51; In 3: -1.25 2.81 0.50; Ga 45: -1.15 2.90 3.71; O 161: -0.08 -1.53 1.83; Ga 37: 1.62 -1.65 0.93; O 96: -0.50 1.31 4.43; O 155: -2.43 3.00 2.40; O 131: 0.07 4.23 3.47; O 156: -2.50 1.01 0.49; O 87: -0.39 2.39 -1.33; O 115: -2.13 -1.72 -0.68; O 143: 2.50 -1.18 -0.60; Ga 41: -1.10 -2.61 0.52; O 82: 0.15 -0.59 -2.82; O 141: 2.32 -0.03 1.89; O 137: 2.30 2.24 3.98; Ga 46: 1.71 -1.33 -2.27; O 153: 0.25 4.63 0.28; O 110: 0.47 -3.17 -0.17; O 76: 2.59 2.22 0.16; Ga 47: 0.25 5.34 2.00; O 148: -2.62 -0.39 2.90; O 118: -2.19 0.43 -2.82; Zn 65: -1.94 -1.54 -2.68; Zn 57: -3.78 1.12 1.99; Zn 69: -3.71 -0.73 -0.14; In 18: 3.80 0.41 0.33; In 33: 1.39 0.99 5.53; In 6: 1.39 3.38 -1.46", "about_this_form": ["A wider search in r²SCAN has since found a lower form at this site and charge.", "The perfect film here is a lower form of the cell, to which the search for this defect led, though the drawn atoms are the first form's.", "Its H is bonded as at charge +1, and metals nearby trap the two further electrons. Except in Ga-rich films with no In, such forms nearly always lie over their site's form at +1 in HSE06, even with the Fermi level at the conduction edge."], "atoms": [{"line": "O 1s of atom 96", "is": "the most changed O within 4 Å", "neighbours_(and_how_many_O_each_metal_has)": "Ga at 1.87 Å (4 O), In at 2.10 Å (5 O), In at 2.21 Å (6 O)", "from_the_defect_Å": 2.52, "in_the_perfect_film": "Ga at 1.91 Å (5 O), In at 2.07 Å (5 O), In at 2.18 Å (6 O)", "moved_from_there_Å": 0.25, "initial-state_shift_in_r²SCAN_eV": 0.6, "of_which_the_change_from_the_perfect_film_eV": 0.3, "shift_with_the_hole_eV": {"r²SCAN": 0.49, "LAK": 0.53, "HSE06": 0.52}}, {"line": "Zn 2p of atom 67", "is": "the nearest metal to an H on metal", "neighbours": "O at 1.91, 1.95 and 2.07 Å; H at 1.65 Å; nearest metal Zn at 2.72 Å", "from_the_defect_Å": 1.65, "in_the_perfect_film": "O at 1.90, 1.92, 2.02 and 2.07 Å; nearest metal Zn at 2.65 Å", "moved_from_there_Å": 0.34, "initial-state_shift_in_r²SCAN_eV": -0.11, "of_which_the_change_from_the_perfect_film_eV": 0.33, "shift_with_the_hole_eV": {"r²SCAN": -0.44, "LAK": -0.48, "HSE06": -0.48}}, {"line": "In 3d of atom 24", "is": "a metal with a share of the trapped electrons", "neighbours": "O at 2.12, 2.22 and 2.26 Å; nearest metal Zn at 3.05 Å", "from_the_defect_Å": 1.47, "in_the_perfect_film": "O at 2.08, 2.09, 2.09, 2.16 and 2.47 Å; nearest metal In at 3.14 Å", "moved_from_there_Å": 0.69, "s_electrons_gained_in_r²SCAN": 0.18, "initial-state_shift_in_r²SCAN_eV": 0.47, "of_which_the_change_from_the_perfect_film_eV": 0.03, "shift_with_the_hole_eV": {"r²SCAN": -0.17, "LAK": -0.12, "HSE06": -0.17}}], "other_atoms_within_4_Å": {"columns": "the atom (and its neighbours), its distance from the defect in Å, its initial-state shift in r²SCAN, and the change in that from the perfect film, in eV", "rows": ["Zn 49 (3 O and 1 H, was 4 O) 1.87 1.01 0.59", "In 3 (5 O, was 6 O) 2.09 0.10 0.34", "Ga 45 (4 O, was 5 O) 2.18 0.39 0.23", "O 161 (InGa2Zn) 2.39 0.81 -0.23", "Ga 37 (5 O) 2.49 0.36 -0.02", "O 155 (In2GaZn) 2.57 0.39 0.06", "O 131 (InGa2) 2.68 0.33 0.26", "O 156 (InZn3, was InZn4) 2.74 -0.30 -0.16", "O 87 (In2Zn) 2.77 -0.52 0.13", "O 115 (GaZn2) 2.82 -0.05 -0.04", "O 143 (InGa2) 2.83 0.14 -0.05", "Ga 41 (4 O) 2.88 0.23 0.01", "O 82 (GaZn3, was GaZn2) 2.88 -0.52 0.21", "O 141 (In3Ga) 3.00 -0.12 0.09", "O 137 (In4) 3.11 0.16 -0.18", "Ga 46 (4 O) 3.14 -0.25 0.09", "O 153 (In3Ga) 3.20 0.26 0.07", "O 110 (Ga2Zn2, was Ga2Zn) 3.21 0.23 0.08", "O 76 (In3Zn) 3.29 -0.08 -0.17", "Ga 47 (4 O) 3.38 0.44 0.10", "O 148 (In2Zn2) 3.57 0.33 -0.14", "O 118 (GaZn3) 3.60 -0.11 -0.04", "Zn 65 (5 O) 3.65 -0.25 0.08", "Zn 57 (5 O) 3.78 0.02 -0.13", "Zn 69 (5 O) 3.78 -0.16 0.06", "In 18 (6 O) 3.84 -0.25 0.07", "In 33 (6 O) 3.93 0.15 0.08", "In 6 (6 O) 3.93 -0.07 0.09"]}, "initial-state_shifts_in_r²SCAN_of_the_cell's_95_O": {"mean_change_from_the_perfect_film_of_the_16_within_4_Å_eV": 0.01, "greatest_eV": {"here": 0.81, "at_the_same_sites_in_the_perfect_film": 1.05}, "number_over_+0.8_eV": {"here": 1, "at_the_same_sites_in_the_perfect_film": 1}}, "rough_addition_to_the_shifts_beside_the_defect_if_it_were_alone,_with_no_background_or_free_carriers,_as_a_point_charge_in_the_film's_calculated_static_permittivity_eV": -0.19, "mean_seconds_for_one_hole_on_16_vCPUs,_with_the_last_two_starting_from_r²SCAN's_orbitals": {"the start in PBEsol": 234, "r²SCAN": 387, "LAK": 515, "HSE06": 2803}, "run_times": ["r²SCAN ground state, with core levels and field gradients, in VASP, 2 runs (168 atoms): 812 to 865 s each on 16 vCPUs (AMD EPYC).", "single points with a core hole in r²SCAN, then LAK, then HSE06, in VASP, 3 runs (168 atoms): 3,657 to 4,332 s each on 16 vCPUs (AMD EPYC).", "LAK ground state, with core levels and field gradients, in VASP (168 atoms): 580 s on 16 vCPUs (Intel Xeon).", "HSE06 ground state, with core levels and field gradients, in VASP (168 atoms): 2,820 s on 16 vCPUs (AMD EPYC)."]}